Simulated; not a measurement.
{"formula": "CsAgZnS2", "space_group": "Cmme", "property": "band gap", "method": {"name": "HSE06, without phonons or spin–orbit coupling, but for the values that name the coupling", "program": "dft", "known_error": "In our tests on 80 compounds of Cu or Ag, HSE06 missed the measured gap by 0.35 eV on average, and was usually too narrow."}, "notes": ["Coordinates of k are in the reciprocal axes of the conventional cell."], "structure": {"cell": {"a": 5.942, "b": 13.575, "c": 6.358}, "sites": [["Cs", "4g", 0, 0.25, 0.2377], ["Ag", "4c", 0, 0, 0], ["Zn", "4b", 0.25, 0, 0.5], ["S", "8m", 0, 0.1007, 0.6954]], "relaxed_in": "r²SCAN+rVV10", "starting_structure": "a calculated one, made by putting other elements into a structure from the Materials Project or the Crystallography Open Database and relaxing it with the learned potential PET-OMat"}, "values": {"band_gap_eV": 3.26, "gap_type": "direct", "valence_top_at": "Γ", "conduction_bottom_at": "Γ", "least_direct_gap_eV": 3.26, "band_gap_with_spin_orbit_eV": 3.24}, "measured": ["Measured: band gap 2.12 eV (UV-vis diffuse reflectance)."], "ground_state": {"method": "r²SCAN+rVV10", "program": "dft", "energy_above_hull_meV_per_atom": 0, "band_gap_eV": 2.63, "magnetic_order": "none"}, "notes_on_the_results": {"notes": ["The conduction bands are as low at the zone-boundary point k = (0, 1, 0), to within 0.01 eV.", "The gap with spin–orbit coupling is HSE06's, less the 0.02 eV that the coupling takes from the gap in r²SCAN on this structure."]}, "run_times": {"this_property": ["HSE06 single point with band energies (10 atoms, 36 k-points, bands at 3 k-points): 12 s on 16 vCPUs (AMD EPYC).", "r²SCAN single point, 2 runs (10 atoms): 8 s (36 k-points) and 14 s (160 k-points) on 4 vCPUs (Intel Xeon).", "r²SCAN single point with band energies, 2 runs (10 atoms, 36 k-points): 7 s (bands at 8 k-points) and 19 s (bands at 63 k-points) on 4 vCPUs (Intel Xeon).", "r²SCAN+SOC single point with band energies (10 atoms, 36 k-points, with a search for the band edges over many further k-points): 11 s on 16 vCPUs (AMD EPYC).", "Together these used 9.3 vCPU-minutes.", "Of these, the runs added for a study of the band edges with spin–orbit coupling (methods run: r²SCAN, r²SCAN+SOC) used 6.1 vCPU-minutes.", "A calculation may also rest on runs that weren't added for it."]}}